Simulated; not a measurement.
{"material": "I4/mmm MoSi₂(001) on Pm-3m ThTe(110)", "family": "joints between two conductors", "design": {"substrate": "ThTe", "film": "MoSi2", "fit": 1}, "method": "One abrupt interface between two stoichiometric slabs in vacuum, at 0 K, with the film strained to the substrate. Indices are on the axes of each space group's standard setting. Each crystal was relaxed beforehand in r²SCAN+rVV10 in VASP. The learned potential PET-MAD ranked its faces and endings, and with D3 chose the arrangement, and but for magnetic metals and some other magnets set the film's thinning and inner displacements and each slab's far face, which DFT holds as they are. r²SCAN+rVV10 in our DFT code (PAW, 480 eV, dipole correction) relaxed up to 6 Å on each side of the interface, and the same atoms of each slab alone, for up to three pairs of endings. The values are those of the pair with the highest work of separation less the cost of its two cuts, which is the potential's less what the bare slabs gain in DFT.", "check_against_measurements": {"summary": "The works were compared with published values for 30 pairs. The 6 pairs of solid elements, whose values rest on estimated surface energies, were 0.27 J/m² off (root mean square), but the 24 of a metal on a carbide, nitride or boride, mostly measured as liquid drops and then raised by 28% (the median by which the solid metals' calculated surface energies exceed their liquids' measured surface tensions), were 1.3 J/m² too high on average, and their differences hardly beat predicting none (1.15 against 1.26 J/m²). The work functions of 41 faces, nearly all of elements, were 0.31 eV off, and 0.11 eV too low on average. Works between other compounds, and the distance, are unchecked. About a fifth of the library was added after this comparison: most of its magnets, ordered alloys and semimetals, every crystal of over 24 atoms, and those with Pr, Nd or a noble gas.", "properties": {"work of separation": {"bar": "missed, with an error in a change of 1.18 J/m², against a bar of 0.45 and 1.44 for predicting no change", "least_change_taken_as_resolved": "1.45 J/m²"}, "contact potential": {"bar": "missed, with an error in a change of 0.41 eV, against a bar of 0.30 and 0.82 for predicting no change", "least_change_taken_as_resolved": "0.45 eV"}}}, "warnings": ["Nothing tests how far the two crystals would react in time, or whether this interface could be grown. Other faces, endings or oxygen contents can give very different values."], "substrate": {"formula": "ThTe", "space_group": "Pm-3m", "lattice_lengths_A": [3.852, 3.852, 3.852], "face": "(110)", "cells_in_the_ending": 1, "outer_planes_before_relaxing": "ThTe, ThTe at 2.7 Å", "on_the_relaxed_bare_face": "each element's outermost atom lies at a depth of 0.0 Å for Te and 0.3 Å for Th", "bare_work_function_eV": 2.61}, "film": {"formula": "MoSi2", "space_group": "I4/mmm", "lattice_lengths_A": [3.198, 3.198, 7.817], "face": "(001)", "cells_in_the_ending": 1, "outer_planes_before_relaxing": "Si, Mo at 1.3 Å, Si at 2.6 Å", "on_the_relaxed_bare_face": "each element's outermost atom lies at a depth of 0.0 Å for Si and 1.2 Å for Mo", "note": "The lattice lengths are the unstrained crystal's, and the bare levels the strained film's.", "bare_work_function_eV": 4.61}, "fit": "6 cells of MoSi₂(001) on 3 of ThTe(110), with [100] along [1-11], in 63.0 Å² and 84 atoms; the film is strained by +4.3% and −1.7% in the plane and +0.0% along its normal", "values": {"work_of_separation_J_per_m2": 2.44, "shortest_distance_across_A": 2.92, "contact_potential_eV": 2.0}, "standard_errors": {}, "definitions": {"work_of_separation_J_per_m2": "The energy to part the interface into two relaxed slabs, with the film still strained.", "shortest_distance_across_A": "The shortest distance between an atom of the substrate and one of the film.", "contact_potential_eV": "The film's work function less the substrate's, on the bare faces that join."}, "search": ["the learned potential PET-MAD, with D3's dispersion, relaxed 32 placings, and has a work of separation of 2.31 J/m² for this one", "ThTe ends, before relaxing and in one cell of its face, in ThTe, ThTe at 2.7 Å", "MoSi₂ ends, before relaxing and in one cell of its face, in Si, Mo at 1.3 Å, Si at 2.6 Å"], "other_endings": [], "bonding": "shortest distance across 2.92 Å (Si–Th, the film's atom first); contacts within 1.17 times their covalent radii and 0.7 Å of both atoms' shortest: Si–Th 15.9 per nm² at 2.92–3.24 Å, Mo–Th 3.2 per nm² at 3.31 Å", "structure": {"cell_A": [[3.852, 5.448, 0.0], [-7.704, 5.448, 0.0], [0.0, 0.0, 38.4]], "symbols": "Th Te Th Te Th Te Th Te Th Te Th Te Th Te Th Te Th Te Th Te Th Te Th Te Th Te Th Te Th Te Si Mo Si Si Mo Si Si Mo Si Si Mo Si Si Mo Si Si Mo Si Si Mo Si Si Mo Si Si Mo Si Si Mo Si Si Mo Si Si Mo Si Si Mo Si Si Mo Si Si Mo Si Si Mo Si Si Mo Si Si Mo Si", "substrate_atoms": 30, "positions_from_the_learned_potential_A": [[-3.87, 5.46, 7.63], [-1.94, 8.18, 7.3], [-3.86, 8.17, 10.11], [-1.93, 5.45, 10.17], [-3.85, 5.45, 12.85], [-1.93, 8.17, 12.85], [-3.85, 8.15, 15.5], [-1.93, 5.44, 15.52], [-3.99, 5.33, 18.85], [-1.97, 8.06, 18.1], [3.84, 5.46, 7.63], [1.92, 2.73, 7.3], [-0.01, 2.73, 10.11], [-5.78, 5.45, 10.17], [0.0, 0.0, 12.85], [1.93, 2.72, 12.85], [0.01, 2.73, 15.5], [-5.78, 5.42, 15.61], [-7.69, 5.44, 18.52], [-5.78, 8.17, 18.08], [-0.01, 5.46, 7.63], [-1.94, 2.73, 7.3], [-0.01, 8.17, 10.11], [1.92, 5.45, 10.17], [0.0, 5.45, 12.85], [-1.93, 2.72, 12.85], [0.0, 8.16, 15.53], [1.94, 5.46, 15.61], [0.16, 5.58, 18.87], [-1.87, 2.83, 18.1], [-6.4, 4.56, 31.1], [-4.8, 9.55, 29.88], [-6.4, 4.56, 28.62], [-4.15, 5.02, 27.32], [-6.4, 4.56, 26.06], [-4.79, 9.56, 24.76], [-6.4, 4.56, 23.46], [-4.78, 9.56, 22.18], [-6.3, 4.54, 20.94], [-3.83, 2.74, 31.1], [-2.23, 7.74, 29.88], [-3.83, 2.74, 28.62], [-1.58, 3.2, 27.32], [-3.83, 2.75, 26.06], [-2.22, 7.74, 24.77], [-3.83, 2.75, 23.47], [-2.23, 7.74, 22.25], [-3.83, 2.75, 20.94], [-1.26, 0.93, 31.1], [0.34, 5.92, 29.88], [-1.26, 0.93, 28.62], [-6.72, 6.83, 27.32], [-1.26, 0.93, 26.06], [0.35, 5.93, 24.77], [-1.26, 0.93, 23.46], [0.33, 5.95, 22.21], [2.49, 6.4, 20.93], [-4.47, 7.28, 31.1], [-6.72, 6.83, 29.88], [-4.47, 7.28, 28.62], [-2.22, 7.74, 27.32], [-4.47, 7.29, 26.06], [-6.72, 6.83, 24.76], [-4.48, 7.28, 23.46], [0.97, 1.38, 22.18], [-4.47, 7.33, 20.96], [-1.9, 5.47, 31.1], [-4.15, 5.01, 29.88], [-1.9, 5.47, 28.62], [0.34, 5.92, 27.32], [-1.9, 5.47, 26.06], [-4.15, 5.02, 24.77], [-1.9, 5.47, 23.49], [-4.14, 4.99, 22.22], [-1.91, 5.47, 20.99], [0.66, 3.65, 31.1], [-1.59, 3.2, 29.88], [0.66, 3.65, 28.62], [-4.79, 9.56, 27.32], [0.66, 3.65, 26.06], [-1.58, 3.2, 24.77], [0.68, 3.66, 23.46], [-1.58, 3.2, 22.25], [0.67, 3.59, 20.97]], "relaxed_positions_A": [[-3.87, 5.46, 7.63], [-1.94, 8.18, 7.3], [-3.86, 8.17, 10.11], [-1.93, 5.45, 10.17], [-3.85, 5.45, 12.85], [-1.93, 8.17, 12.85], [-3.86, 8.14, 15.56], [-1.93, 5.45, 15.47], [-4.0, 5.26, 18.99], [-1.98, 8.05, 18.13], [3.84, 5.46, 7.63], [1.92, 2.73, 7.3], [-0.01, 2.73, 10.11], [-5.78, 5.45, 10.17], [0.0, 0.0, 12.85], [1.93, 2.72, 12.85], [0.01, 2.75, 15.56], [-5.81, 5.43, 15.55], [-7.69, 5.45, 18.53], [-5.77, 8.17, 18.13], [-0.01, 5.46, 7.63], [-1.94, 2.73, 7.3], [-0.01, 8.17, 10.11], [1.92, 5.45, 10.17], [0.0, 5.45, 12.85], [-1.93, 2.72, 12.85], [0.0, 8.17, 15.58], [1.96, 5.47, 15.55], [0.17, 5.64, 18.99], [-1.87, 2.86, 18.13], [-6.4, 4.55, 31.18], [-4.8, 9.55, 29.96], [-6.4, 4.56, 28.7], [-4.16, 5.01, 27.4], [-6.4, 4.56, 26.14], [-4.79, 9.55, 24.84], [-6.41, 4.55, 23.52], [-4.78, 9.56, 22.24], [-6.32, 4.63, 20.98], [-3.83, 2.74, 31.18], [-2.23, 7.73, 29.96], [-3.84, 2.74, 28.7], [-1.59, 3.2, 27.4], [-3.84, 2.74, 26.14], [-2.23, 7.73, 24.84], [-3.83, 2.74, 23.53], [-2.26, 7.72, 22.28], [-3.84, 2.74, 20.98], [-1.27, 0.92, 31.18], [0.33, 5.92, 29.96], [-1.27, 0.92, 28.7], [-6.72, 6.83, 27.4], [-1.27, 0.92, 26.14], [0.34, 5.93, 24.85], [-1.26, 0.93, 23.52], [0.34, 5.96, 22.28], [2.5, 6.29, 20.98], [-4.48, 7.28, 31.18], [-6.73, 6.82, 29.96], [-4.48, 7.28, 28.7], [-2.23, 7.74, 27.4], [-4.48, 7.28, 26.14], [-6.73, 6.83, 24.84], [-4.49, 7.26, 23.53], [0.96, 1.37, 22.24], [-4.5, 7.3, 21.03], [-1.91, 5.46, 31.18], [-4.16, 5.01, 29.96], [-1.91, 5.46, 28.7], [0.34, 5.92, 27.4], [-1.91, 5.46, 26.14], [-4.16, 5.0, 24.85], [-1.91, 5.46, 23.55], [-4.16, 4.97, 22.28], [-1.91, 5.47, 21.08], [0.66, 3.64, 31.18], [-1.59, 3.19, 29.96], [0.66, 3.65, 28.7], [-4.8, 9.55, 27.4], [0.66, 3.65, 26.14], [-1.59, 3.19, 24.84], [0.67, 3.67, 23.53], [-1.56, 3.21, 22.28], [0.69, 3.63, 21.03]], "largest_force_eV_per_A": 0.064}, "run_times": ["structure search with the learned potential PET-MAD and D3 (84 atoms): 124 s on 16 vCPUs (AMD EPYC).", "r²SCAN+rVV10 relaxation of a slab in our DFT code, 3 runs (30 to 84 atoms): 32 to 285 s each on 16 vCPUs (AMD EPYC, Intel Xeon).", "r²SCAN+rVV10 single point of a slab in our DFT code, 3 runs (30 to 84 atoms): 40 to 318 s each on 16 vCPUs (AMD EPYC, Intel Xeon)."]}